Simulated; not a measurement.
{"formula": "BaAgSF", "space_group": "P4/nmm", "property": "point defect", "of": {"defect": "N on S's site"}, "method": {"name": "r²SCAN supercell at one k-point, searched from several starting structures in PBEsol, corrected for its size, and set against HSE06's band edges", "program": "VASP 6.6.1, with our DFT code for the band edges and the permittivity, and pydefect 0.10.1 for the correction", "known_error": "Twenty-four acceptors' levels were 0.26 eV from measured ones on average, and mostly too deep; formation energies were 0.5 eV off for Schottky and Frenkel pairs, nearly all in halides, and a like calculation of neutral oxygen vacancies was 0.8 eV off."}, "notes": ["Charges from +3 to −1 were calculated, in a supercell of 48 atoms whose images lie 9.5 Å apart. There, at one mean-value k-point, away from Γ, VASP relaxed 15 defect structures with PBEsol, and then, with r²SCAN, the best at each charge that the defect held. A relaxation stops, often at its first step in the second functional, once it is predicted to gain under 4 meV more in the first or 8 meV in the second, and that gain is counted. One that runs out of steps may have up to 50 meV left. The size correction (after Kumagai and Oba) uses a static permittivity of 12.3 to 17.7 by axis.", "F₂ and N₂ are taken as no richer than at 1000 K and 1 bar, and all else is at 0 K.", "The remaining notes are on the crystal's structure and ground state.", "r²SCAN puts Cu's and Ag's filled d levels too high, so such a compound's gap is typically 0.6 to 1.1 eV too narrow, and can close."], "caution": "Some of these results are doubtful; see the notes after them.", "values": {"host_band_gap_eV": 2.52, "stable_charges": [1, 0, -1], "transition_levels": [{"charges": "+1/0", "above_valence_band_eV": 0.45, "below_conduction_band_eV": 2.07}, {"charges": "0/-1", "above_valence_band_eV": 1.39, "below_conduction_band_eV": 1.14}], "formation_energy_with_fermi_level_at_valence_band_top_eV": {"+1": 4.25, "0": 4.7, "-1": 6.09}, "formation_energy_with_fermi_level_in_mid_gap_eV": 4.7, "growth_for_these_energies": {"favours_the_defect": "most", "chemical_potentials_from_elements_at_0_K_eV": {"N": -1.03, "S": -0.78}, "in_equilibrium_with": ["elemental Ag", "N₂ gas at 1000 K and 1 bar", "solid BaF₂ from the Materials Project", "solid BaS from the Materials Project"]}, "unpaired_electrons": {"+1": 2, "0": 1, "-1": 0}, "capture_of_a_carrier": {"charge_before": -1, "captures": "hole", "zero_phonon_line_eV": 1.39, "relaxation_energy_eV": 0.79, "mean_phonon_energy_meV": 14, "huang_rhys_factor": 55.1, "classical_barrier_to_nonradiative_capture_eV": 0.11, "emission_peak_if_radiative_eV": 0.59, "emission_width_at_300_K_eV": 0.48}}, "structure": {"origin_choice": 2, "cell": {"a": 4.245, "c": 9.37}, "sites": [["Ag", "2a", 0.75, 0.25, 0], ["Ba", "2c", 0.25, 0.25, 0.3339], ["S", "2c", 0.25, 0.25, 0.8239], ["F", "2b", 0.75, 0.25, 0.5]], "relaxed_in": "r²SCAN", "starting_structure": "a calculated one from the Materials Project"}, "ground_state": {"method": "r²SCAN", "program": "our DFT code", "energy_above_hull_meV_per_atom": 0, "magnetic_order": "none"}, "notes_on_the_results": {"notes": ["Aligned by the mean electrostatic potential, HSE06's valence-band top lies 0.47 eV below r²SCAN's, and its conduction-band bottom 0.18 eV above r²SCAN's, whose gap is 1.87 eV with the supercell's settings. Unless it is said below, a deep level stays put while those edges move, so its depth changes by that edge's shift.", "At a charge of −1, it has 4 Ag at 2.32 to 2.41 Å and 4 Ba at 3.27 to 3.31 Å, where S had 4 Ag at 2.69 Å and 4 Ba at 3.35 Å. At a charge of 0, with one unpaired electron and 80% of the atoms' spin on one N, it has 3 Ag at 2.20 to 2.84 Å and 4 Ba at 3.09 to 3.42 Å, where S had 4 Ag at 2.69 Å and 4 Ba at 3.35 Å (of which 1 Ag is now 3.23 Å away). At a charge of +1, with two unpaired electrons and 55% of the atoms' spin on one N, it has 4 Ag at 2.20 to 2.33 Å, where S had 4 Ag at 2.69 Å and 4 Ba at 3.35 Å (of which 4 Ba are now 3.74 Å away), and lies 0.7 Å off the site.", "At a charge of −1 the defect can capture a hole from the valence-band top, which frees 1.39 eV. The atoms then move, by 11.5 amu^½ Å in mass-weighted distance, and give 0.79 eV to phonons, so the emission peaks at 0.59 eV. Of that relaxation, 0.28 eV is the correction for the cell's size, mostly for the ions' polarisation beyond it. The motion and its forces are only those within the cell. By the forces that set off that motion, the phonons' mean energy is 14 meV, and so the Huang–Rhys factor is 55. That makes the band 0.25 eV wide at half its height in the cold, and 0.48 eV at 300 K. The two states' parabolas cross 0.11 eV up, which is the classical barrier to capture without light. Any error in HSE06's gap passes into these energies. Stiff modes rule the phonons' mean energy, so the Huang–Rhys factor is a lower bound. In our tests in GaN, this method's emission peaks were 0.15 to 0.9 eV too low.", "With the Fermi level at the valence-band top, the formation energy is 5.61 eV at a charge of +3. By these runs that charge is never stable, and in a larger cell the defect may not keep it.", "The level (+1/0) lies inside r²SCAN's own valence band, and would leave the gap if it moved with that edge to HSE06's. Each charge's spin was chosen at a k-point that splits degenerate levels, and in PBEsol unless another came close there, so a higher one may be the true one. Only the nearest neighbours are listed, so longer bonds may be left out. HSE06 often makes so wide a gap too narrow, by a few tenths of an eV or, in the widest, by over 2 eV, so levels may lie further from one edge or both than is given, and one just inside the true gap may be missed. The edges' error also passes into the formation energies of charged states, and of those with a shallow or localised carrier."]}, "run_times": {"this_property": ["Our DFT code, r²SCAN single point (8 atoms, 64 k-points): 4 s on 4 vCPUs (Intel Xeon 6975P-C).", "Our DFT code, HSE06 single point (8 atoms, 64 k-points): 10 s on 16 vCPUs (AMD EPYC).", "Our DFT code, r²SCAN single point with band energies (8 atoms, 147 k-points, bands at 4 k-points): 12 s on 4 vCPUs (Intel Xeon Platinum 8259CL).", "Our DFT code, r²SCAN DFPT Γ-point phonons, permittivity and Born charges with their ground state (8 atoms, 100 k-points, further k-points of its own for the field's response): 27 s on 16 vCPUs (AMD EPYC).", "pydefect, finite-size charge corrections, 16 runs: 1 to 3 s each on 4 vCPUs (AMD EPYC), summing to 32 s.", "Its runs, timed or not, include those on the perfect crystal, and any on an element, but not those behind its hull of competing phases."]}}